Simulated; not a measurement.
{"formula": "CaBi2O5", "space_group": "Pbca", "property": "orbital make-up of the electronic states", "method": {"name": "r²SCAN, with Löwdin's projections of the states", "program": "our DFT code", "known_error": "In our tests on 61 crystals, our DFT code and VASP agreed within 0.05 eV on a centre and 1 point on a share nine times in ten, but another choice of orbitals often changes a share by 10 to 60% of itself, and typically moves a centre by 0.1 eV, or by 0.3 for an early metal's d and 0.7 for a metal's p."}, "notes": ["Our DFT code projects the states on free atoms' orbitals, made orthogonal by Löwdin's method, and our own script averages over energy, so counts and shares are approximate.", "A shell's centre is the mean energy of the middle 80% of its filled states, over all its element's atoms, and its marks are the means around their 10% and 90% points. Its count includes its share of the bonds, so a formally empty shell has one too.", "What a shell has below the lowest energy that is counted, as in the 2s bands of N, O and F, is left out, so its count can be short.", "Energies are from the valence-band top, and states are counted down to −12 eV, or −17 for Bi 6s. A shell may have gaps between its marks, so its centre is a mean and needn't be a level. Weight in a distant band can pull a mark far out, and the centre too.", "The shares of the highest filled and the lowest empty state are means over any states that are degenerate with them. Those within 0.3 eV can differ, since a flatter band nearby can outweigh that state.", "The rest of the states lies in shells that aren't named, such as most elements' outer s, or in no orbital, as between the atoms. Most metals' empty p shells aren't projected on, so their neighbours' counts and shares take in part of that weight.", "The empty d shell of Ca is projected on for the shares, and not for the counts.", "The d shell of Ca is wide enough to take in part of the neighbours' states, so its weight in the filled states can be too high.", "These states are calculated without spin–orbit coupling, which would split Bi 6p."], "caution": "The crystal's structure or ground state is in some doubt; see the notes after the results.", "structure": {"cell": {"a": 5.641, "b": 16.486, "c": 10.571}, "sites": [["Ca", "8c", 0.0061, 0.0918, 0.1449], ["Bi", "8c", 0.0255, 0.7606, 0.147], ["Bi", "8c", 0.0543, 0.5613, 0.8767], ["O", "8c", 0.0915, 0.1707, 0.6915], ["O", "8c", 0.219, 0.0049, 0.7309], ["O", "8c", 0.1579, 0.0544, 0.4594], ["O", "8c", 0.2516, 0.6851, 0.2688], ["O", "8c", 0.3192, 0.6258, 0.9592]], "relaxed_in": "r²SCAN", "starting_structure": "a calculated one from the Materials Project"}, "values": {"filled_shells": {"Bi 6s": {"electrons_per_atom": 1.4, "centre_eV": -8.63, "lower_mark_eV": -9.8, "upper_mark_eV": -3.0}, "Bi 6p": {"electrons_per_atom": 1.3, "centre_eV": -3.63, "lower_mark_eV": -4.9, "upper_mark_eV": -1.5}, "O 2p": {"electrons_per_atom": 5.0, "centre_eV": -2.17, "lower_mark_eV": -5.0, "upper_mark_eV": -0.8}}, "shares_within_0.3_eV_of_the_valence_band_top_percent": {"O 2p": 74, "Bi 6s": 13, "Bi 6p": 10, "Ca 3d": 1, "the rest": 3}, "shares_within_0.3_eV_of_the_conduction_band_bottom_percent": {"O 2p": 52, "Bi 6s": 24, "Bi 6p": 9, "Ca 3d": 2, "the rest": 13}, "shares_of_the_highest_filled_state_percent": {"O 2p": 73, "Bi 6s": 14, "Bi 6p": 9, "Ca 3d": 1, "the rest": 3}, "shares_of_the_lowest_empty_state_percent": {"O 2p": 48, "Bi 6s": 22, "Bi 6p": 11, "Ca 3d": 2, "the rest": 16}}, "ground_state": {"method": "r²SCAN", "program": "our DFT code", "energy_above_hull_meV_per_atom": 8, "magnetic_order": "none"}, "notes_on_the_results": {"notes": ["The remaining notes are on the crystal's structure and ground state.", "The crystal's relaxation moved far from the starting structure.", "At its size, the gap in r²SCAN is typically 20 to 40% too narrow, by our tests, and can be under half the real one."]}, "run_times": {"this_property": ["Our DFT code, r²SCAN single point with density of states, 2 runs (64 atoms, 45 k-points, 240-point k-mesh for the density of states): 6.5 to 6.8 min each on 16 vCPUs (AMD EPYC).", "Of these, the runs added for the analysis of the shells (methods run: r²SCAN) used 1.7 vCPU-hours.", "Of these, the runs added for the analysis of the band edges (methods run: r²SCAN) used 1.8 vCPU-hours.", "A calculation may also rest on runs that weren't added for it."]}}